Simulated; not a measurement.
{"formula": "MgFe2", "space_group": "P6_3/mmc", "property": "magnetic moments under pressure", "method": {"name": "r²SCAN, from cells of slightly less and more volume with the shape and atoms relaxed, at 0 K", "program": "dft", "known_error": "In our tests of r²SCAN on three strongly magnetic metals, the net moment's fall with pressure was within 12% of the measured one in two of them, but three times too small in YFe₂, and in 29 crystals whose d ln m/d ln V was 1 or more, another meta-GGA found no magnetic order in half, and typically differed by a factor of two in the rest."}, "notes": ["The remaining notes are on the crystal's structure and ground state.", "r²SCAN puts the magnetic metals Cr, Fe and Co too low in energy beside many of their compounds, so one that has been made can seem unstable, most of all where that element is among its competing phases.", "r²SCAN can give a metal moments that are too large, or that the real one lacks, and can choose the wrong order."], "caution": "The crystal's structure or ground state is in some doubt; see the notes after the results.", "values": {"log_moment_slope_with_log_volume": 0.66, "hydrostatic_bulk_modulus_GPa": 94.3}, "structure": {"cell": {"a": 4.991, "c": 8.05}, "sites": [["Mg", "4f", "1/3", "2/3", 0.0608], ["Fe", "2a", 0, 0, 0], ["Fe", "6h", 0.8348, 0.6696, 0.25]], "relaxed_in": "r²SCAN", "starting_structure": "a calculated one from the Open Quantum Materials Database"}, "ground_state": {"method": "r²SCAN", "program": "dft", "energy_above_hull_meV_per_atom": 149, "magnetic_order": "ferromagnetic", "kind_of_order_is_decided_in_this_method": false}, "notes_on_the_results": {"notes": ["With 2% less and more volume (steps of 0.02 in ln V), and the shape and atoms relaxed, in the same magnetic order, the pressure changes by +1.96 and −1.81 GPa, which is a bulk modulus of 94.3 GPa. Each 1% of volume changes a by 0.31% and c by 0.39%.", "The integral of the spin density's size, which is 2.00 μB per atom, changes by −1.35% when squeezed and by +1.30% when stretched, so d ln m/d ln V is 0.66. The net moment changes by −0.058 and +0.054 μB per formula unit.", "The remaining notes are on the crystal's structure and ground state.", "The magnetic order is undecided, since the lowest states are too close to rank with confidence."]}, "run_times": {"this_property": ["r²SCAN relaxation in a fixed cell, 5 runs (12 atoms, 600 k-points, spin-polarised): from 12 s (2 steps) to 28 s (3 steps) on 16 vCPUs, summing to 2.0 min."]}}